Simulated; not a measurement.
{"formula": "Ba3Fe2PtO9", "space_group": "P6_3mc", "property": "surface energy and band edges", "of": {"face": "(1 0 -1 1)", "terminations": ["BaO, with Fe at 0.42 Å beneath it as cut", "Ba2O5, with O at 0.12 Å beneath it as cut"]}, "method": {"name": "r²SCAN on a slab", "program": "dft"}, "notes": ["The cut breaks 25.9 Ba–O (2.85 to 2.97 Å) and 5.9 Fe–O (1.81 to 2.14 Å) bonds per nm², for the two new faces together.", "The slab's two sides differ, so its energy and stress are their means, and any pair of numbers is in the order of the terminations.", "The slab is bare and stoichiometric. A learned potential (PET-OMat) chose its cut.", "The values leave out spin–orbit coupling.", "The remaining notes are on the crystal's structure and ground state.", "With spin–orbit coupling a gap in r²SCAN is usually too narrow, so it needn't be nearer the real one than the gap without.", "r²SCAN can choose the wrong magnetic order, or give one to a crystal that really has none."], "caution": "Some of these results are doubtful; see the notes after them.", "structure": {"cell": {"a": 5.688, "c": 14.069}, "sites": [["Ba", "2a", 0, 0, 0], ["Ba", "2b", "1/3", "2/3", 0.1594], ["Ba", "2b", "1/3", "2/3", 0.8368], ["Fe", "2a", 0, 0, 0.253], ["Fe", "2b", "1/3", "2/3", 0.5973], ["Pt", "2b", "1/3", "2/3", 0.4068], ["O", "6c", 0.1656, 0.8344, 0.3237], ["O", "6c", 0.175, 0.825, 0.6628], ["O", "6c", 0.4818, 0.5182, 0.5026]], "relaxed_in": "r²SCAN", "starting_structure": "a guess, made by putting other elements into another crystal's structure, and relaxing or resizing it with learned potentials", "slab": {"atoms": 150, "thickness_A": 23.2, "surface_cell": {"a": 5.69, "b": 15.18, "gamma": 79.2}}}, "values": {"mean_surface_energy_J_per_m2": null, "ionisation_energy_eV": null, "electron_affinity_eV": null}, "ground_state": {"method": "r²SCAN", "program": "dft", "energy_above_hull_meV_per_atom": 2, "magnetic_order": "antiferromagnetic"}, "notes_on_the_results": {"notes": ["Those differ slightly, which adds to the error of any difference between the runs, and can by itself fail a check.", "As cut, the slab has an electric field inside, from a polar cut or from charge that passes between its sides, and it wasn't relaxed. Another termination of this face needn't have one. Such a field tilts a slab's levels, and makes its energy depend on its thickness. So its figures are unreliable, and none is given as a value.", "In r²SCAN+U (U = 2.5 eV on Fe) the crystal has a gap of 0.22 eV. Here it's relaxed and cut without the U, which our slabs keep only for closed shells, or for magnets with a clear gap. The slab's d or f electrons may still have settled in other orbitals than the crystal's, which isn't checked directly.", "The remaining notes are on the crystal's structure and ground state.", "The ground state's band edges weren't searched for again with spin–orbit coupling, so its gap with that may be too wide.", "Without a U, the gap in r²SCAN of a compound with moments on an open d shell can be several times too narrow."], "on_the_method": {"known_error": "None applies, since it gives no value."}}, "run_times": {"this_property": ["The learned potential PET-OMat, first guess at the structure, which DFT may not use (30 atoms): 10 s on 4 vCPUs (AMD EPYC).", "The learned potential PET-OMat, screening and relaxations of candidate slabs, 5 runs: from 90 s (at most 96 atoms, 1 face) to 10 min (at most 200 atoms, 10 faces) on 16 vCPUs (AMD EPYC), summing to 20 min.", "r²SCAN single point, 23 runs (spin-polarised): from 40 s (30 atoms, 75 k-points) to 27 min (150 atoms, 10 k-points, cell with vacuum) on 16 vCPUs, summing to 3.3 h.", "r²SCAN single point, 7 runs (150 atoms, 40 k-points, spin-polarised, cell with vacuum): 8.9 to 42 min each on 32 vCPUs, summing to 2.9 h.", "r²SCAN relaxation in a fixed cell, 6 runs (spin-polarised, cell with vacuum): from 8.6 min (90 atoms, 21 k-points, 5 steps) to 27 min (90 atoms, 8 k-points, 23 steps) on 16 vCPUs (Intel Xeon), summing to 1.7 h.", "r²SCAN relaxation in a fixed cell, 2 runs (150 atoms, 21 k-points, spin-polarised, cell with vacuum): 16 min (8 steps) and 19 min (7 steps) on 32 vCPUs (Intel Xeon).", "r²SCAN single point with band energies (150 atoms, 40 k-points, bands at 18 k-points, spin-polarised, cell with vacuum): 30 min on 32 vCPUs (Intel Xeon).", "r²SCAN single point with band energies (30 atoms, 32 k-points, bands at 1 k-point, spin-polarised): 48 s on 4 vCPUs (Intel Xeon).", "r²SCAN single point with band energies, 2 runs (spin-polarised): 20 s (30 atoms, 50 k-points, bands at 1 k-point) and 14 min (150 atoms, 10 k-points, bands at 18 k-points, cell with vacuum) on 16 vCPUs (Intel Xeon).", "HSE06 single point, 2 runs (30 atoms, 32 k-points, spin-polarised): 2.6 to 3.0 min each on 16 vCPUs (Intel Xeon).", "HSE06 single point, 3 runs (90 atoms, spin-polarised, cell with vacuum): from 14 min (6 k-points) to 53 min (8 k-points) on 32 vCPUs (Intel Xeon), summing to 94 min.", "PBEsol+U single point (30 atoms, 9 k-points, spin-polarised): 20 s on 4 vCPUs (Intel Xeon).", "r²SCAN single point (60 atoms, 25 k-points, spin-polarised, cell with vacuum): 6.5 min on 16 vCPUs (Intel Xeon).", "Together these used 269 vCPU-hours.", "These runs were for 8 cuts of its faces together."]}}